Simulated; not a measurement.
{"property": "charge levels of a point defect", "host": "wurtzite GaN", "formula": "GaN", "space_group": "P6_3mc", "defect": "Al on a site of Ga", "symbol": "Al_Ga", "method": "The defects' values and the gaps are calculated by DFT, and not measured. The main ones are the hybrid HSE06's, with r²SCAN's beside them where those were obtained. The program is the DFT code, a plane-wave PAW code, at 420 eV, with one mean-value k-point in each supercell. In every functional the cell is held at r²SCAN's lattice, and the host's sites and the distances between them are r²SCAN's. At each charge r²SCAN relaxed many starts in the small cell (sites, bonds made or broken, spins and random moves), and the best of those in the main cell. HSE06 then relaxed the best few at the charges that might be stable, with further starts where a carrier might settle on one atom. Charged cells have Kumagai and Oba's correction (Phys. Rev. B 89, 195205), by our own code, with the static permittivity. Band edges are the perfect crystal's in the same functional, a hybrid's from a coarse mesh plus r²SCAN's change to a fine one, and they aren't shifted to the measured gap. As a check of the size, r²SCAN's lowest structures were relaxed again in the large cell. There is no spin–orbit coupling, dispersion term or vibrational energy. Each run's spin is collinear and fixed. Open shells with no net spin were tried only on dangling bonds in a covalent crystal, or where some moments had turned over by themselves. Holes on separate anions were mostly tried only with parallel spins, so their net spin is undecided.", "known_error": "Against 60 measured levels of pairs, most of them in Si and none a deep one in an oxide, this method's HSE06 missed by 0.09 eV on average and by at most 0.42, so close levels or spins may be in the wrong order, and 14 of the 60 came out metastable or at or beyond a band's edge. Against 18 measured binding energies HSE06 missed by 0.21 eV on average and by at most 0.74, nearly always binding too strongly. Other functionals' values weren't checked against measurements. Levels in wide-gap oxides and nitrides are probably less sure, since they move with the share of exact exchange. The large cell moved about 95% of r²SCAN's levels and bindings by 0.09 eV or less, though it tends to move a layered host's further. Searching 61 defects again, with three times the random moves, found a lower state in HSE06 for 5 of them, by 0.2 to 0.5 eV, and at 7 of 183 stable charges.", "definitions": "Each charge has the lowest sites, shape and spin that were found for it, so a level may join states on unlike sites. Levels are thermodynamic. Stable charges, structures and unlabelled values are HSE06's. A level at or just beyond an edge is of a localised state, and may lie inside the real gap, above all where HSE06's is too narrow. Another functional's values are for the same charges, from its own valence band, and may lie outside its own gap. They're left out where no such state was obtained in it, or its lowest isn't counted. A state isn't counted if a carrier has over 30% of its weight spread on the far half of the atoms, so shallow, hydrogen-like levels are missing, and such a donor or acceptor shows as charged across the gap. Nor is one in which the host breaks down at an extreme charge, by joining its anions with more holes than the parts bring or by further atoms leaving their sites, though most that have a milder charge's shape do count, as do most pairs with v_O at +2. Such states weren't searched in full. A state's energy is its cell's less the perfect cell's, with its electrons exchanged at the valence band's top and no reservoir for its atoms. Its nearest atoms are in Å from its middle. An atom's moment is the spin in its share of the cell, which can be a neighbour's dangling bond's. A small v is a vacancy.", "notes_with_values_in_HSE06_unless_they_name_another_method": [], "band_gap_eV": {"HSE06": 3.2, "r2SCAN": 2.35}, "stable_charges_in_HSE06": [0], "charge_transition_levels": [], "states": [{"method": "HSE06", "charge": 0, "stable_for_fermi_levels_eV": [0.0, 3.2], "net_spin_μB": 0, "structure": "One Al lies on a 4-fold site of Ga, with 4 N at 1.90 to 1.91 Å.", "energy_eV": {"HSE06": 3243.733}, "of_which_Kumagai_Oba_correction_eV": 0, "nearest_atoms": ["Al 0.00 0.00 0.00", "N -1.55 -0.90 -0.62", "N 1.55 -0.90 -0.62", "N 0.00 1.79 -0.62", "N 0.00 0.00 1.91"]}], "search": {"charges_tried": [-2, -1, 0, 1, 2], "r2SCAN_relaxations_in_the_small_cell": 181, "r2SCAN_relaxations_in_the_main_cell": 5, "HSE06_relaxations": 3}, "host_crystal": {"lattice": "relaxed in r²SCAN", "primitive_cell_Å": ["3.1830 0.0000 0.0000", "-1.5915 2.7566 0.0000", "0.0000 0.0000 5.1833"], "atoms_Å": ["Ga 0.0000 1.8377 0.0001", "Ga 1.5915 0.9189 2.5917", "N 0.0000 1.8377 1.9530", "N 1.5915 0.9189 4.5447"], "static_permittivity_in_r2SCAN_xx_yy_zz": [9.6, 9.6, 10.6], "supercells": {"small": {"atoms": 72, "nearest_image_Å": 9.9}, "main": {"atoms": 156, "nearest_image_Å": 12.6, "matrix": [[3, -1, 1], [-2, -3, 2], [1, -2, -2]], "k_point": [0.23, 0.27, 0.25]}, "large": {"atoms": 312, "nearest_image_Å": 16.4}}}, "run_times": ["search of many r²SCAN relaxations, four at a time, in the small cell, 5 runs (72 atoms): 287 to 739 s each on 16 vCPUs (AMD EPYC).", "r²SCAN relaxation, in the main cell, 6 runs: 49 to 175 s each on 8 vCPUs (AMD EPYC).", "HSE06 band edges, in the primitive cell (4 atoms): 11 s on 32 vCPUs (AMD EPYC).", "r²SCAN band edges, in the primitive cell, 2 runs (4 atoms): 6 to 9 s each on 32 vCPUs (AMD EPYC).", "HSE06 relaxation, in the main cell, 4 runs: 6 to 31 s each on one H100.", "r²SCAN relaxation, in the large cell: 58 s on 32 vCPUs (AMD EPYC).", "r²SCAN relaxation, in the large cell: 5 s on one H100."]}